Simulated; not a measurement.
{"formula": "C32H30Si2", "space_group": "P-1", "property": "electric field gradients and quadrupole couplings", "method": {"name": "r²SCAN+rVV10", "program": "dft", "known_error": "In our tests on 74 crystals, 83 quadrupole couplings of various elements lay typically 10% from the measured ones, and within 25% four times in five, though small ones can be far off."}, "notes": ["The gradients are for atoms at rest. Vzz is the tensor's principal value of largest size. A coupling is the size of eQVzz/h, for the isotope's tabulated quadrupole moment Q (Stone, IAEA, INDC(NDS)-0833, 2021). A site's number counts its element's sites in the structure's order.", "Our tests had no ²H. Where water or a CH₃, NH₃ or NH₄ group turns, a measured coupling is an average, and can be far smaller."], "caution": "Some of these results are doubtful; see the notes after them.", "values": {"sites": {"Si": {"Vzz_1e21_V_per_m2": 3.03, "asymmetry": 0.05}, "C1": {"Vzz_1e21_V_per_m2": -3.06, "asymmetry": 0.05}, "C2": {"Vzz_1e21_V_per_m2": 1.6, "asymmetry": 1.0}, "C3": {"Vzz_1e21_V_per_m2": -3.38, "asymmetry": 0.05}, "C4": {"Vzz_1e21_V_per_m2": 2.53, "asymmetry": 0.29}, "C5": {"Vzz_1e21_V_per_m2": 2.56, "asymmetry": 0.25}, "C6": {"Vzz_1e21_V_per_m2": -1.06, "asymmetry": 0.12}, "C7": {"Vzz_1e21_V_per_m2": 2.88, "asymmetry": 0.25}, "C8": {"Vzz_1e21_V_per_m2": 2.85, "asymmetry": 0.28}, "C9": {"Vzz_1e21_V_per_m2": -1.05, "asymmetry": 0.3}, "C10": {"Vzz_1e21_V_per_m2": -0.99, "asymmetry": 0.04}, "C11": {"Vzz_1e21_V_per_m2": 2.64, "asymmetry": 0.15}, "C12": {"Vzz_1e21_V_per_m2": 2.59, "asymmetry": 0.16}, "C13": {"Vzz_1e21_V_per_m2": 2.71, "asymmetry": 0.38}, "C14": {"Vzz_1e21_V_per_m2": 2.72, "asymmetry": 0.4}, "C15": {"Vzz_1e21_V_per_m2": 2.95, "asymmetry": 0.2}, "C16": {"Vzz_1e21_V_per_m2": 2.91, "asymmetry": 0.19}, "H1": {"Vzz_1e21_V_per_m2": 2.86, "asymmetry": 0.07, "Vzz_axis": "towards a neighbouring C", "isotope": "2H", "quadrupole_coupling_size_MHz": 0.198, "highest_NQR_line_MHz": 0.152}, "H2": {"Vzz_1e21_V_per_m2": 2.91, "asymmetry": 0.07, "Vzz_axis": "towards a neighbouring C", "isotope": "2H", "quadrupole_coupling_size_MHz": 0.201, "highest_NQR_line_MHz": 0.154}, "H3": {"Vzz_1e21_V_per_m2": 2.87, "asymmetry": 0.02, "Vzz_axis": "towards a neighbouring C", "isotope": "2H", "quadrupole_coupling_size_MHz": 0.198, "highest_NQR_line_MHz": 0.15}, "H4": {"Vzz_1e21_V_per_m2": 2.85, "asymmetry": 0.03, "Vzz_axis": "towards a neighbouring C", "isotope": "2H", "quadrupole_coupling_size_MHz": 0.197, "highest_NQR_line_MHz": 0.149}, "H5": {"Vzz_1e21_V_per_m2": 2.89, "asymmetry": 0.04, "Vzz_axis": "towards a neighbouring C", "isotope": "2H", "quadrupole_coupling_size_MHz": 0.2, "highest_NQR_line_MHz": 0.152}, "H6": {"Vzz_1e21_V_per_m2": 2.86, "asymmetry": 0.03, "Vzz_axis": "towards a neighbouring C", "isotope": "2H", "quadrupole_coupling_size_MHz": 0.197, "highest_NQR_line_MHz": 0.15}, "H7": {"Vzz_1e21_V_per_m2": 2.9, "asymmetry": 0.03, "Vzz_axis": "towards a neighbouring C", "isotope": "2H", "quadrupole_coupling_size_MHz": 0.2, "highest_NQR_line_MHz": 0.152}, "H8": {"Vzz_1e21_V_per_m2": 2.85, "asymmetry": 0.08, "Vzz_axis": "towards a neighbouring C", "isotope": "2H", "quadrupole_coupling_size_MHz": 0.197, "highest_NQR_line_MHz": 0.151}, "H9": {"Vzz_1e21_V_per_m2": 2.9, "asymmetry": 0.03, "Vzz_axis": "towards a neighbouring C", "isotope": "2H", "quadrupole_coupling_size_MHz": 0.201, "highest_NQR_line_MHz": 0.152}, "H10": {"Vzz_1e21_V_per_m2": 2.85, "asymmetry": 0.03, "Vzz_axis": "towards a neighbouring C", "isotope": "2H", "quadrupole_coupling_size_MHz": 0.197, "highest_NQR_line_MHz": 0.149}, "H11": {"Vzz_1e21_V_per_m2": 2.85, "asymmetry": 0.08, "Vzz_axis": "towards a neighbouring C", "isotope": "2H", "quadrupole_coupling_size_MHz": 0.197, "highest_NQR_line_MHz": 0.152}, "H12": {"Vzz_1e21_V_per_m2": 2.88, "asymmetry": 0.07, "Vzz_axis": "towards a neighbouring C", "isotope": "2H", "quadrupole_coupling_size_MHz": 0.199, "highest_NQR_line_MHz": 0.153}, "H13": {"Vzz_1e21_V_per_m2": 2.91, "asymmetry": 0.07, "Vzz_axis": "towards a neighbouring C", "isotope": "2H", "quadrupole_coupling_size_MHz": 0.201, "highest_NQR_line_MHz": 0.154}, "H14": {"Vzz_1e21_V_per_m2": 2.86, "asymmetry": 0.03, "Vzz_axis": "towards a neighbouring C", "isotope": "2H", "quadrupole_coupling_size_MHz": 0.197, "highest_NQR_line_MHz": 0.149}, "H15": {"Vzz_1e21_V_per_m2": 2.85, "asymmetry": 0.03, "Vzz_axis": "towards a neighbouring C", "isotope": "2H", "quadrupole_coupling_size_MHz": 0.197, "highest_NQR_line_MHz": 0.149}}}, "structure": {"cell": {"a": 5.713, "b": 9.957, "c": 11.583, "alpha": 75.75, "beta": 77.11, "gamma": 85.03}, "sites": [["Si", "2i", 0.1021, 0.2656, 0.3818], ["C", "2i", 0.0034, 0.86, 0.8143], ["C", "2i", 0.005, 0.9293, 0.9064], ["C", "2i", 0.0132, 0.1961, 0.266], ["C", "2i", 0.1618, 0.9581, 0.081], ["C", "2i", 0.1673, 0.8865, 0.986], ["C", "2i", 0.1646, 0.671, 0.5177], ["C", "2i", 0.1812, 0.4171, 0.881], ["C", "2i", 0.1853, 0.3452, 0.7885], ["C", "2i", 0.2658, 0.1227, 0.4728], ["C", "2i", 0.3186, 0.4063, 0.3039], ["C", "2i", 0.3234, 0.9143, 0.159], ["C", "2i", 0.3332, 0.7756, 0.9749], ["C", "2i", 0.3353, 0.378, 0.9588], ["C", "2i", 0.3449, 0.2374, 0.7754], ["C", "2i", 0.4874, 0.8049, 0.1472], ["C", "2i", 0.4931, 0.7333, 0.0523], ["H", "2i", 0.0548, 0.5038, 0.8891], ["H", "2i", 0.0566, 0.3748, 0.7299], ["H", "2i", 0.1063, 0.6342, 0.4474], ["H", "2i", 0.1503, 0.0413, 0.5335], ["H", "2i", 0.2582, 0.4838, 0.231], ["H", "2i", 0.2634, 0.586, 0.5678], ["H", "2i", 0.2884, 0.7545, 0.4714], ["H", "2i", 0.321, 0.9688, 0.2296], ["H", "2i", 0.3554, 0.1661, 0.5288], ["H", "2i", 0.3536, 0.4603, 0.3695], ["H", "2i", 0.3361, 0.722, 0.9036], ["H", "2i", 0.3307, 0.4309, 0.0307], ["H", "2i", 0.344, 0.1796, 0.7074], ["H", "2i", 0.4063, 0.0756, 0.4127], ["H", "2i", 0.4903, 0.3617, 0.2642]], "relaxed_in": "r²SCAN+rVV10", "starting_structure": "a measured one from the Crystallography Open Database"}, "ground_state": {"method": "r²SCAN+rVV10", "program": "dft", "energy_above_hull_meV_per_atom": 170, "magnetic_order": "none"}, "notes_on_the_results": {"notes": ["Where the asymmetry is near 1, Vzz's sign and axis say little.", "The remaining notes are on the crystal's structure and ground state.", "In our tests on crystals of molecules, so narrow a gap in r²SCAN+rVV10 was typically 25 to 40% narrower than HSE06's, which may itself be too narrow."]}, "run_times": {"this_property": ["r²SCAN+rVV10 single point with electric field gradients (64 atoms, 72 k-points): 33 s on 16 vCPUs (Intel Xeon)."]}}